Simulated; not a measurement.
{"series": "A molecule breaks one of a surface atom's bonds (the etchant: HF; the proton's relay: none; the surface: Si₀.₅Ge₀.₅(100)-(2×1), with one H on each dimer atom; the site: 2; the atom's end groups at first: F; the kind of bond: one to the solid; the earlier steps' gas: HF)", "what_changes": "the number of earlier steps on that atom, and where an atom has unlike bonds the one that breaks", "about": "These values are gathered from the members' own records, and the series may have further members that aren't given here. A pair of members is compared in the methods that have both. The methods disagree on it if two put it in opposite orders, each by more than any stated margin, and it's otherwise too close to tell if one is within that margin. Signs are counted likewise. A percentage is null where the mean size is within the margin. Agreement between methods doesn't show that they're right.", "quantities": [{"quantity": "the barrier from the lowest earlier minimum on the surface to the saddle, in eV", "methods_and_checks": [{"for": ["0, (*Ge)(*GeH)(*Si)SiF, bond to *GeH (a dimer bond)"], "about": "Plane-wave PAW DFT on slabs in the DFT code, with no zero-point terms. A learned potential proposed the structures, r²SCAN+rVV10 converged them, and any other method is a single point on those. Where 17 saddles from the same search were set against experiments, mostly for small molecules on silicon and metals, r²SCAN+rVV10's energy from the gas was off by 0.38 eV on average (70% of their mean size), and too low in 16. Against seven measured activation energies of eliminations from silanes, halodisilanes and germanes in the gas, r²SCAN+rVV10 with zero-point terms was off by 0.18 eV on average (8%), and missed our mark on the changes between like reactions (0.28 eV off, or about 100% of their mean size). On those molecules ωB97M-V (7%) and CCSD(T) (5%) met our marks. The highest step of one atom's removal didn't predict the measured activation energies of eight whole etches of Si and SiO₂, and missed our mark. Three of those, all by halogens or their atoms, had a stage for which no path to a stable product was found, and the other five were off by 0.8 eV on average (about 80%). RPBE has no dispersion term, so can put a state that dispersion binds, as it does a large adsorbed molecule, far too high. The methods' agreement is therefore also counted without it."}, {"for": ["1, (*Ge)(*Si)SiF₂, bond to *Ge (a back bond)", "2, (*Si)SiF₃, bond to *Si (a back bond)"], "about": "Plane-wave PAW DFT on slabs in the DFT code, with no zero-point terms. A learned potential proposed the structures, r²SCAN+rVV10 converged them, and any other method is a single point on those. Where 17 saddles from the same search were set against experiments, mostly for small molecules on silicon and metals, r²SCAN+rVV10's energy from the gas was off by 0.38 eV on average (70% of their mean size), and too low in 16. Against seven measured activation energies of eliminations from silanes, halodisilanes and germanes in the gas, r²SCAN+rVV10 with zero-point terms was off by 0.18 eV on average (8%), and missed our mark on the changes between like reactions (0.28 eV off, or about 100% of their mean size). On those molecules ωB97M-V (7%) and CCSD(T) (5%) met our marks. The highest step of one atom's removal didn't predict the measured activation energies of eight whole etches of Si and SiO₂, and missed our mark. Three of those, all by halogens or their atoms, had a stage for which no path to a stable product was found, and the other five were off by 0.8 eV on average (about 80%). RPBE has no dispersion term, so can put a state that dispersion binds, as it does a large adsorbed molecule, far too high. The methods' agreement is therefore also counted without it. A value “on a cluster” is a hybrid's on the slab, corrected to the named method on a cluster that is cut from it, and so isn't independent of that hybrid's."}], "members": [{"member": "0, (*Ge)(*GeH)(*Si)SiF, bond to *GeH (a dimer bond)", "note": "Its own record lists a doubt.", "r²SCAN+rVV10": 1.37, "HSE06-D3(BJ)": 1.47, "rev-vdW-DF2": 1.29, "RPBE": 1.37, "ωB97M-V": 1.52}, {"member": "1, (*Ge)(*Si)SiF₂, bond to *Ge (a back bond)", "note": "Its own record lists a doubt.", "r²SCAN+rVV10": 1.42, "CCSD(T) on a cluster": 1.82, "HSE06-D3(BJ)": 1.62, "rev-vdW-DF2": 1.41, "RPBE": 1.5, "ωB97M-V": 1.7}, {"member": "2, (*Si)SiF₃, bond to *Si (a back bond)", "note": "Its own record lists a doubt. Earlier steps left its group in a pit, and the value includes the relief of any strain there.", "r²SCAN+rVV10": 1.49, "CCSD(T) on a cluster": 1.87, "HSE06-D3(BJ)": 1.67, "rev-vdW-DF2": 1.5, "RPBE": 1.63, "ωB97M-V": 1.73}], "agreement": {"margin": 0.03, "all methods but RPBE and CCSD(T) on a cluster": {"on_each_member's_sign": {"agree": 3, "disagree": 0}, "on_each_pair's_order": {"agree": 2, "disagree": 0, "too_close_to_tell": 1}}, "all methods": {"on_each_member's_sign": {"agree": 3, "disagree": 0}, "on_each_pair's_order": {"agree": 2, "disagree": 0, "too_close_to_tell": 1}}, "HSE06-D3(BJ) against r²SCAN+rVV10": {"on_each_member's_sign": {"agree": 3, "disagree": 0}, "on_each_pair's_order": {"agree": 3, "disagree": 0}, "mean_difference": 0.16, "mean_absolute_difference_as_percent_of_the_mean_size": 11.2, "mean_absolute_difference_in_changes_between_members_as_percent_of_their_mean_size": 83.3}, "rev-vdW-DF2 against r²SCAN+rVV10": {"on_each_member's_sign": {"agree": 3, "disagree": 0}, "on_each_pair's_order": {"agree": 3, "disagree": 0}, "mean_difference": -0.0267, "mean_absolute_difference_as_percent_of_the_mean_size": 2.3, "mean_absolute_difference_in_changes_between_members_as_percent_of_their_mean_size": 75.0}, "ωB97M-V against r²SCAN+rVV10": {"on_each_member's_sign": {"agree": 3, "disagree": 0}, "on_each_pair's_order": {"agree": 2, "disagree": 0, "too_close_to_tell": 1}, "mean_difference": 0.223, "mean_absolute_difference_as_percent_of_the_mean_size": 15.7, "mean_absolute_difference_in_changes_between_members_as_percent_of_their_mean_size": 108.3}, "RPBE against r²SCAN+rVV10": {"on_each_member's_sign": {"agree": 3, "disagree": 0}, "on_each_pair's_order": {"agree": 3, "disagree": 0}, "mean_difference": 0.0733, "mean_absolute_difference_as_percent_of_the_mean_size": 5.1, "mean_absolute_difference_in_changes_between_members_as_percent_of_their_mean_size": 116.7}, "CCSD(T) on a cluster against r²SCAN+rVV10": {"on_each_member's_sign": {"agree": 2, "disagree": 0}, "on_each_pair's_order": {"agree": 1, "disagree": 0}, "mean_difference": 0.39, "mean_absolute_difference_as_percent_of_the_mean_size": 26.8, "mean_absolute_difference_in_changes_between_members_as_percent_of_their_mean_size": 28.6}}}, {"quantity": "the largest rise on the whole way from the reactants to the products, any desorption included, in eV", "methods_and_checks": [{"for": ["0, (*Ge)(*GeH)(*Si)SiF, bond to *GeH (a dimer bond)"], "about": "Plane-wave PAW DFT on slabs in the DFT code, with no zero-point terms. A learned potential proposed the structures, r²SCAN+rVV10 converged them, and any other method is a single point on those. Where 17 saddles from the same search were set against experiments, mostly for small molecules on silicon and metals, r²SCAN+rVV10's energy from the gas was off by 0.38 eV on average (70% of their mean size), and too low in 16. Against seven measured activation energies of eliminations from silanes, halodisilanes and germanes in the gas, r²SCAN+rVV10 with zero-point terms was off by 0.18 eV on average (8%), and missed our mark on the changes between like reactions (0.28 eV off, or about 100% of their mean size). On those molecules ωB97M-V (7%) and CCSD(T) (5%) met our marks. The highest step of one atom's removal didn't predict the measured activation energies of eight whole etches of Si and SiO₂, and missed our mark. Three of those, all by halogens or their atoms, had a stage for which no path to a stable product was found, and the other five were off by 0.8 eV on average (about 80%). RPBE has no dispersion term, so can put a state that dispersion binds, as it does a large adsorbed molecule, far too high. The methods' agreement is therefore also counted without it."}, {"for": ["1, (*Ge)(*Si)SiF₂, bond to *Ge (a back bond)", "2, (*Si)SiF₃, bond to *Si (a back bond)"], "about": "Plane-wave PAW DFT on slabs in the DFT code, with no zero-point terms. A learned potential proposed the structures, r²SCAN+rVV10 converged them, and any other method is a single point on those. Where 17 saddles from the same search were set against experiments, mostly for small molecules on silicon and metals, r²SCAN+rVV10's energy from the gas was off by 0.38 eV on average (70% of their mean size), and too low in 16. Against seven measured activation energies of eliminations from silanes, halodisilanes and germanes in the gas, r²SCAN+rVV10 with zero-point terms was off by 0.18 eV on average (8%), and missed our mark on the changes between like reactions (0.28 eV off, or about 100% of their mean size). On those molecules ωB97M-V (7%) and CCSD(T) (5%) met our marks. The highest step of one atom's removal didn't predict the measured activation energies of eight whole etches of Si and SiO₂, and missed our mark. Three of those, all by halogens or their atoms, had a stage for which no path to a stable product was found, and the other five were off by 0.8 eV on average (about 80%). RPBE has no dispersion term, so can put a state that dispersion binds, as it does a large adsorbed molecule, far too high. The methods' agreement is therefore also counted without it. A value “on a cluster” is a hybrid's on the slab, corrected to the named method on a cluster that is cut from it, and so isn't independent of that hybrid's."}], "members": [{"member": "0, (*Ge)(*GeH)(*Si)SiF, bond to *GeH (a dimer bond)", "note": "Its own record lists a doubt.", "r²SCAN+rVV10": 1.37, "HSE06-D3(BJ)": 1.47, "rev-vdW-DF2": 1.29, "RPBE": 1.37, "ωB97M-V": 1.52}, {"member": "1, (*Ge)(*Si)SiF₂, bond to *Ge (a back bond)", "note": "Its own record lists a doubt.", "r²SCAN+rVV10": 1.42, "CCSD(T) on a cluster": 1.82, "HSE06-D3(BJ)": 1.62, "rev-vdW-DF2": 1.41, "RPBE": 1.5, "ωB97M-V": 1.7}, {"member": "2, (*Si)SiF₃, bond to *Si (a back bond)", "note": "Its own record lists a doubt. Earlier steps left its group in a pit, and the value includes the relief of any strain there.", "r²SCAN+rVV10": 1.49, "CCSD(T) on a cluster": 1.87, "HSE06-D3(BJ)": 1.67, "rev-vdW-DF2": 1.5, "RPBE": 1.63, "ωB97M-V": 1.73}], "agreement": {"margin": 0.03, "all methods but RPBE and CCSD(T) on a cluster": {"on_each_member's_sign": {"agree": 3, "disagree": 0}, "on_each_pair's_order": {"agree": 2, "disagree": 0, "too_close_to_tell": 1}}, "all methods": {"on_each_member's_sign": {"agree": 3, "disagree": 0}, "on_each_pair's_order": {"agree": 2, "disagree": 0, "too_close_to_tell": 1}}, "HSE06-D3(BJ) against r²SCAN+rVV10": {"on_each_member's_sign": {"agree": 3, "disagree": 0}, "on_each_pair's_order": {"agree": 3, "disagree": 0}, "mean_difference": 0.16, "mean_absolute_difference_as_percent_of_the_mean_size": 11.2, "mean_absolute_difference_in_changes_between_members_as_percent_of_their_mean_size": 83.3}, "rev-vdW-DF2 against r²SCAN+rVV10": {"on_each_member's_sign": {"agree": 3, "disagree": 0}, "on_each_pair's_order": {"agree": 3, "disagree": 0}, "mean_difference": -0.0267, "mean_absolute_difference_as_percent_of_the_mean_size": 2.3, "mean_absolute_difference_in_changes_between_members_as_percent_of_their_mean_size": 75.0}, "ωB97M-V against r²SCAN+rVV10": {"on_each_member's_sign": {"agree": 3, "disagree": 0}, "on_each_pair's_order": {"agree": 2, "disagree": 0, "too_close_to_tell": 1}, "mean_difference": 0.223, "mean_absolute_difference_as_percent_of_the_mean_size": 15.7, "mean_absolute_difference_in_changes_between_members_as_percent_of_their_mean_size": 108.3}, "RPBE against r²SCAN+rVV10": {"on_each_member's_sign": {"agree": 3, "disagree": 0}, "on_each_pair's_order": {"agree": 3, "disagree": 0}, "mean_difference": 0.0733, "mean_absolute_difference_as_percent_of_the_mean_size": 5.1, "mean_absolute_difference_in_changes_between_members_as_percent_of_their_mean_size": 116.7}, "CCSD(T) on a cluster against r²SCAN+rVV10": {"on_each_member's_sign": {"agree": 2, "disagree": 0}, "on_each_pair's_order": {"agree": 1, "disagree": 0}, "mean_difference": 0.39, "mean_absolute_difference_as_percent_of_the_mean_size": 26.8, "mean_absolute_difference_in_changes_between_members_as_percent_of_their_mean_size": 28.6}}}, {"quantity": "the saddle's energy from the gas, in eV", "methods_and_checks": [{"for": ["0, (*Ge)(*GeH)(*Si)SiF, bond to *GeH (a dimer bond)"], "about": "Plane-wave PAW DFT on slabs in the DFT code, with no zero-point terms. A learned potential proposed the structures, r²SCAN+rVV10 converged them, and any other method is a single point on those. Where 17 saddles from the same search were set against experiments, mostly for small molecules on silicon and metals, r²SCAN+rVV10's energy from the gas was off by 0.38 eV on average (70% of their mean size), and too low in 16. Against seven measured activation energies of eliminations from silanes, halodisilanes and germanes in the gas, r²SCAN+rVV10 with zero-point terms was off by 0.18 eV on average (8%), and missed our mark on the changes between like reactions (0.28 eV off, or about 100% of their mean size). On those molecules ωB97M-V (7%) and CCSD(T) (5%) met our marks. The highest step of one atom's removal didn't predict the measured activation energies of eight whole etches of Si and SiO₂, and missed our mark. Three of those, all by halogens or their atoms, had a stage for which no path to a stable product was found, and the other five were off by 0.8 eV on average (about 80%). RPBE has no dispersion term, so can put a state that dispersion binds, as it does a large adsorbed molecule, far too high. The methods' agreement is therefore also counted without it."}, {"for": ["1, (*Ge)(*Si)SiF₂, bond to *Ge (a back bond)", "2, (*Si)SiF₃, bond to *Si (a back bond)"], "about": "Plane-wave PAW DFT on slabs in the DFT code, with no zero-point terms. A learned potential proposed the structures, r²SCAN+rVV10 converged them, and any other method is a single point on those. Where 17 saddles from the same search were set against experiments, mostly for small molecules on silicon and metals, r²SCAN+rVV10's energy from the gas was off by 0.38 eV on average (70% of their mean size), and too low in 16. Against seven measured activation energies of eliminations from silanes, halodisilanes and germanes in the gas, r²SCAN+rVV10 with zero-point terms was off by 0.18 eV on average (8%), and missed our mark on the changes between like reactions (0.28 eV off, or about 100% of their mean size). On those molecules ωB97M-V (7%) and CCSD(T) (5%) met our marks. The highest step of one atom's removal didn't predict the measured activation energies of eight whole etches of Si and SiO₂, and missed our mark. Three of those, all by halogens or their atoms, had a stage for which no path to a stable product was found, and the other five were off by 0.8 eV on average (about 80%). RPBE has no dispersion term, so can put a state that dispersion binds, as it does a large adsorbed molecule, far too high. The methods' agreement is therefore also counted without it. A value “on a cluster” is a hybrid's on the slab, corrected to the named method on a cluster that is cut from it, and so isn't independent of that hybrid's."}], "members": [{"member": "0, (*Ge)(*GeH)(*Si)SiF, bond to *GeH (a dimer bond)", "note": "Its own record lists a doubt.", "r²SCAN+rVV10": 0.99, "HSE06-D3(BJ)": 1.14, "rev-vdW-DF2": 0.96, "RPBE": 1.31, "ωB97M-V": 1.14}, {"member": "1, (*Ge)(*Si)SiF₂, bond to *Ge (a back bond)", "note": "Its own record lists a doubt.", "r²SCAN+rVV10": 1.12, "CCSD(T) on a cluster": 1.55, "HSE06-D3(BJ)": 1.38, "rev-vdW-DF2": 1.17, "RPBE": 1.52, "ωB97M-V": 1.42}, {"member": "2, (*Si)SiF₃, bond to *Si (a back bond)", "note": "Its own record lists a doubt. Earlier steps left its group in a pit, and the value includes the relief of any strain there.", "r²SCAN+rVV10": 1.18, "CCSD(T) on a cluster": 1.59, "HSE06-D3(BJ)": 1.43, "rev-vdW-DF2": 1.24, "RPBE": 1.6, "ωB97M-V": 1.45}], "agreement": {"margin": 0.03, "all methods but RPBE and CCSD(T) on a cluster": {"on_each_member's_sign": {"agree": 3, "disagree": 0}, "on_each_pair's_order": {"agree": 2, "disagree": 0, "too_close_to_tell": 1}}, "all methods": {"on_each_member's_sign": {"agree": 3, "disagree": 0}, "on_each_pair's_order": {"agree": 2, "disagree": 0, "too_close_to_tell": 1}}, "HSE06-D3(BJ) against r²SCAN+rVV10": {"on_each_member's_sign": {"agree": 3, "disagree": 0}, "on_each_pair's_order": {"agree": 3, "disagree": 0}, "mean_difference": 0.22, "mean_absolute_difference_as_percent_of_the_mean_size": 20.1, "mean_absolute_difference_in_changes_between_members_as_percent_of_their_mean_size": 57.9}, "rev-vdW-DF2 against r²SCAN+rVV10": {"on_each_member's_sign": {"agree": 3, "disagree": 0}, "on_each_pair's_order": {"agree": 3, "disagree": 0}, "mean_difference": 0.0267, "mean_absolute_difference_as_percent_of_the_mean_size": 4.3, "mean_absolute_difference_in_changes_between_members_as_percent_of_their_mean_size": 47.4}, "ωB97M-V against r²SCAN+rVV10": {"on_each_member's_sign": {"agree": 3, "disagree": 0}, "on_each_pair's_order": {"agree": 2, "disagree": 0, "too_close_to_tell": 1}, "mean_difference": 0.24, "mean_absolute_difference_as_percent_of_the_mean_size": 21.9, "mean_absolute_difference_in_changes_between_members_as_percent_of_their_mean_size": 78.9}, "RPBE against r²SCAN+rVV10": {"on_each_member's_sign": {"agree": 3, "disagree": 0}, "on_each_pair's_order": {"agree": 3, "disagree": 0}, "mean_difference": 0.38, "mean_absolute_difference_as_percent_of_the_mean_size": 34.7, "mean_absolute_difference_in_changes_between_members_as_percent_of_their_mean_size": 52.6}, "CCSD(T) on a cluster against r²SCAN+rVV10": {"on_each_member's_sign": {"agree": 2, "disagree": 0}, "on_each_pair's_order": {"agree": 1, "disagree": 0}, "mean_difference": 0.42, "mean_absolute_difference_as_percent_of_the_mean_size": 36.5, "mean_absolute_difference_in_changes_between_members_as_percent_of_their_mean_size": 33.3}}}, {"quantity": "the adsorption energy, in eV", "methods_and_checks": [{"for": ["0, (*Ge)(*GeH)(*Si)SiF, bond to *GeH (a dimer bond)"], "about": "Plane-wave PAW DFT on slabs in the DFT code, with no zero-point terms. A learned potential proposed the structures, r²SCAN+rVV10 converged them, and any other method is a single point on those. Where 17 saddles from the same search were set against experiments, mostly for small molecules on silicon and metals, r²SCAN+rVV10's energy from the gas was off by 0.38 eV on average (70% of their mean size), and too low in 16. Against seven measured activation energies of eliminations from silanes, halodisilanes and germanes in the gas, r²SCAN+rVV10 with zero-point terms was off by 0.18 eV on average (8%), and missed our mark on the changes between like reactions (0.28 eV off, or about 100% of their mean size). On those molecules ωB97M-V (7%) and CCSD(T) (5%) met our marks. The highest step of one atom's removal didn't predict the measured activation energies of eight whole etches of Si and SiO₂, and missed our mark. Three of those, all by halogens or their atoms, had a stage for which no path to a stable product was found, and the other five were off by 0.8 eV on average (about 80%). RPBE has no dispersion term, so can put a state that dispersion binds, as it does a large adsorbed molecule, far too high. The methods' agreement is therefore also counted without it."}, {"for": ["1, (*Ge)(*Si)SiF₂, bond to *Ge (a back bond)", "2, (*Si)SiF₃, bond to *Si (a back bond)"], "about": "Plane-wave PAW DFT on slabs in the DFT code, with no zero-point terms. A learned potential proposed the structures, r²SCAN+rVV10 converged them, and any other method is a single point on those. Where 17 saddles from the same search were set against experiments, mostly for small molecules on silicon and metals, r²SCAN+rVV10's energy from the gas was off by 0.38 eV on average (70% of their mean size), and too low in 16. Against seven measured activation energies of eliminations from silanes, halodisilanes and germanes in the gas, r²SCAN+rVV10 with zero-point terms was off by 0.18 eV on average (8%), and missed our mark on the changes between like reactions (0.28 eV off, or about 100% of their mean size). On those molecules ωB97M-V (7%) and CCSD(T) (5%) met our marks. The highest step of one atom's removal didn't predict the measured activation energies of eight whole etches of Si and SiO₂, and missed our mark. Three of those, all by halogens or their atoms, had a stage for which no path to a stable product was found, and the other five were off by 0.8 eV on average (about 80%). RPBE has no dispersion term, so can put a state that dispersion binds, as it does a large adsorbed molecule, far too high. The methods' agreement is therefore also counted without it. A value “on a cluster” is a hybrid's on the slab, corrected to the named method on a cluster that is cut from it, and so isn't independent of that hybrid's."}], "members": [{"member": "0, (*Ge)(*GeH)(*Si)SiF, bond to *GeH (a dimer bond)", "note": "Its own record lists a doubt.", "r²SCAN+rVV10": -0.39, "HSE06-D3(BJ)": -0.33, "rev-vdW-DF2": -0.33, "RPBE": -0.06, "ωB97M-V": -0.38}, {"member": "1, (*Ge)(*Si)SiF₂, bond to *Ge (a back bond)", "note": "Its own record lists a doubt.", "r²SCAN+rVV10": -0.3, "CCSD(T) on a cluster": -0.27, "HSE06-D3(BJ)": -0.24, "rev-vdW-DF2": -0.24, "RPBE": 0.02, "ωB97M-V": -0.28}, {"member": "2, (*Si)SiF₃, bond to *Si (a back bond)", "note": "Its own record lists a doubt. Earlier steps left its group in a pit, and the value includes the relief of any strain there.", "r²SCAN+rVV10": -0.31, "CCSD(T) on a cluster": -0.28, "HSE06-D3(BJ)": -0.25, "rev-vdW-DF2": -0.25, "RPBE": -0.02, "ωB97M-V": -0.28}], "agreement": {"margin": 0.03, "all methods but RPBE and CCSD(T) on a cluster": {"on_each_member's_sign": {"agree": 3, "disagree": 0}, "on_each_pair's_order": {"agree": 2, "disagree": 0, "too_close_to_tell": 1}}, "all methods": {"on_each_member's_sign": {"agree": 1, "disagree": 0, "too_close_to_tell": 2}, "on_each_pair's_order": {"agree": 2, "disagree": 0, "too_close_to_tell": 1}}, "HSE06-D3(BJ) against r²SCAN+rVV10": {"on_each_member's_sign": {"agree": 3, "disagree": 0}, "on_each_pair's_order": {"agree": 2, "disagree": 0, "too_close_to_tell": 1}, "mean_difference": 0.06, "mean_absolute_difference_as_percent_of_the_mean_size": 18.0, "mean_absolute_difference_in_changes_between_members_as_percent_of_their_mean_size": 0.0}, "rev-vdW-DF2 against r²SCAN+rVV10": {"on_each_member's_sign": {"agree": 3, "disagree": 0}, "on_each_pair's_order": {"agree": 2, "disagree": 0, "too_close_to_tell": 1}, "mean_difference": 0.06, "mean_absolute_difference_as_percent_of_the_mean_size": 18.0, "mean_absolute_difference_in_changes_between_members_as_percent_of_their_mean_size": 0.0}, "ωB97M-V against r²SCAN+rVV10": {"on_each_member's_sign": {"agree": 3, "disagree": 0}, "on_each_pair's_order": {"agree": 2, "disagree": 0, "too_close_to_tell": 1}, "mean_difference": 0.02, "mean_absolute_difference_as_percent_of_the_mean_size": 6.0, "mean_absolute_difference_in_changes_between_members_as_percent_of_their_mean_size": 22.2}, "RPBE against r²SCAN+rVV10": {"on_each_member's_sign": {"agree": 1, "disagree": 0, "too_close_to_tell": 2}, "on_each_pair's_order": {"agree": 2, "disagree": 0, "too_close_to_tell": 1}, "mean_difference": 0.313, "mean_absolute_difference_as_percent_of_the_mean_size": 94.0, "mean_absolute_difference_in_changes_between_members_as_percent_of_their_mean_size": 44.4}, "CCSD(T) on a cluster against r²SCAN+rVV10": {"on_each_member's_sign": {"agree": 2, "disagree": 0}, "on_each_pair's_order": {"agree": 0, "disagree": 0, "too_close_to_tell": 1}, "mean_difference": 0.03, "mean_absolute_difference_as_percent_of_the_mean_size": 9.8, "mean_absolute_difference_in_changes_between_members_as_percent_of_their_mean_size": null}}}, {"quantity": "the reaction energy, in eV", "methods_and_checks": [{"for": ["0, (*Ge)(*GeH)(*Si)SiF, bond to *GeH (a dimer bond)"], "about": "Plane-wave PAW DFT on slabs in the DFT code, with no zero-point terms. A learned potential proposed the structures, r²SCAN+rVV10 converged them, and any other method is a single point on those. Where 17 saddles from the same search were set against experiments, mostly for small molecules on silicon and metals, r²SCAN+rVV10's energy from the gas was off by 0.38 eV on average (70% of their mean size), and too low in 16. Against seven measured activation energies of eliminations from silanes, halodisilanes and germanes in the gas, r²SCAN+rVV10 with zero-point terms was off by 0.18 eV on average (8%), and missed our mark on the changes between like reactions (0.28 eV off, or about 100% of their mean size). On those molecules ωB97M-V (7%) and CCSD(T) (5%) met our marks. The highest step of one atom's removal didn't predict the measured activation energies of eight whole etches of Si and SiO₂, and missed our mark. Three of those, all by halogens or their atoms, had a stage for which no path to a stable product was found, and the other five were off by 0.8 eV on average (about 80%). RPBE has no dispersion term, so can put a state that dispersion binds, as it does a large adsorbed molecule, far too high. The methods' agreement is therefore also counted without it."}, {"for": ["1, (*Ge)(*Si)SiF₂, bond to *Ge (a back bond)", "2, (*Si)SiF₃, bond to *Si (a back bond)"], "about": "Plane-wave PAW DFT on slabs in the DFT code, with no zero-point terms. A learned potential proposed the structures, r²SCAN+rVV10 converged them, and any other method is a single point on those. Where 17 saddles from the same search were set against experiments, mostly for small molecules on silicon and metals, r²SCAN+rVV10's energy from the gas was off by 0.38 eV on average (70% of their mean size), and too low in 16. Against seven measured activation energies of eliminations from silanes, halodisilanes and germanes in the gas, r²SCAN+rVV10 with zero-point terms was off by 0.18 eV on average (8%), and missed our mark on the changes between like reactions (0.28 eV off, or about 100% of their mean size). On those molecules ωB97M-V (7%) and CCSD(T) (5%) met our marks. The highest step of one atom's removal didn't predict the measured activation energies of eight whole etches of Si and SiO₂, and missed our mark. Three of those, all by halogens or their atoms, had a stage for which no path to a stable product was found, and the other five were off by 0.8 eV on average (about 80%). RPBE has no dispersion term, so can put a state that dispersion binds, as it does a large adsorbed molecule, far too high. The methods' agreement is therefore also counted without it. A value “on a cluster” is a hybrid's on the slab, corrected to the named method on a cluster that is cut from it, and so isn't independent of that hybrid's."}], "members": [{"member": "0, (*Ge)(*GeH)(*Si)SiF, bond to *GeH (a dimer bond)", "note": "Its own record lists a doubt.", "r²SCAN+rVV10": -1.53, "HSE06-D3(BJ)": -1.34, "rev-vdW-DF2": -1.35, "RPBE": -0.93, "ωB97M-V": -1.57}, {"member": "1, (*Ge)(*Si)SiF₂, bond to *Ge (a back bond)", "note": "Its own record lists a doubt.", "r²SCAN+rVV10": -1.12, "CCSD(T) on a cluster": -1.09, "HSE06-D3(BJ)": -0.89, "rev-vdW-DF2": -0.9, "RPBE": -0.52, "ωB97M-V": -1.13}, {"member": "2, (*Si)SiF₃, bond to *Si (a back bond)", "note": "Its own record lists a doubt. Earlier steps left its group in a pit, and the value includes the relief of any strain there.", "r²SCAN+rVV10": -1.52, "CCSD(T) on a cluster": -1.58, "HSE06-D3(BJ)": -1.32, "rev-vdW-DF2": -1.42, "RPBE": -1.86, "ωB97M-V": -1.5}], "agreement": {"margin": 0.03, "all methods but RPBE and CCSD(T) on a cluster": {"on_each_member's_sign": {"agree": 3, "disagree": 0}, "on_each_pair's_order": {"agree": 2, "disagree": 1}}, "all methods": {"on_each_member's_sign": {"agree": 3, "disagree": 0}, "on_each_pair's_order": {"agree": 2, "disagree": 1}}, "HSE06-D3(BJ) against r²SCAN+rVV10": {"on_each_member's_sign": {"agree": 3, "disagree": 0}, "on_each_pair's_order": {"agree": 2, "disagree": 0, "too_close_to_tell": 1}, "mean_difference": 0.207, "mean_absolute_difference_as_percent_of_the_mean_size": 14.9, "mean_absolute_difference_in_changes_between_members_as_percent_of_their_mean_size": 9.8}, "rev-vdW-DF2 against r²SCAN+rVV10": {"on_each_member's_sign": {"agree": 3, "disagree": 0}, "on_each_pair's_order": {"agree": 2, "disagree": 0, "too_close_to_tell": 1}, "mean_difference": 0.167, "mean_absolute_difference_as_percent_of_the_mean_size": 12.0, "mean_absolute_difference_in_changes_between_members_as_percent_of_their_mean_size": 29.3}, "ωB97M-V against r²SCAN+rVV10": {"on_each_member's_sign": {"agree": 3, "disagree": 0}, "on_each_pair's_order": {"agree": 2, "disagree": 0, "too_close_to_tell": 1}, "mean_difference": -0.01, "mean_absolute_difference_as_percent_of_the_mean_size": 1.7, "mean_absolute_difference_in_changes_between_members_as_percent_of_their_mean_size": 14.6}, "RPBE against r²SCAN+rVV10": {"on_each_member's_sign": {"agree": 3, "disagree": 0}, "on_each_pair's_order": {"agree": 2, "disagree": 0, "too_close_to_tell": 1}, "mean_difference": 0.287, "mean_absolute_difference_as_percent_of_the_mean_size": 36.9, "mean_absolute_difference_in_changes_between_members_as_percent_of_their_mean_size": 229.3}, "CCSD(T) on a cluster against r²SCAN+rVV10": {"on_each_member's_sign": {"agree": 2, "disagree": 0}, "on_each_pair's_order": {"agree": 1, "disagree": 0}, "mean_difference": -0.015, "mean_absolute_difference_as_percent_of_the_mean_size": 3.4, "mean_absolute_difference_in_changes_between_members_as_percent_of_their_mean_size": 22.5}}}]}